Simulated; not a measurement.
{"formula": "CaPdAu", "space_group": "Imma", "property": "Mössbauer parameters", "of": {"nucleus": "197Au"}, "method": {"name": "r²SCAN", "program": "dft", "known_error": "Those of linear gold(I) were 11 to 38% too small, and those of square-planar gold(III) up to 1.9 mm/s off, most of all where the measured one is near zero."}, "notes": ["Spin–orbit coupling is left out, which can move the gradients at and beside Au. In our tests it moved some heavy elements' by next to nothing, and Bi's in Bi₂Se₃ by over half.", "The line was fitted to shifts from −1.47 to +2.45 mm/s, so one outside that range may be further off."], "structure": {"cell": {"a": 5.533, "b": 5.549, "c": 7.77}, "sites": [["Ca", "4e", 0, 0.25, 0.627], ["Pd", "4a", 0, 0, 0], ["Au", "4c", 0.25, 0.25, 0.25]], "relaxed_in": "r²SCAN", "starting_structure": "a calculated one from the Alexandria database"}, "values": {"sites": {"Au": {"isomer_shift_mm_per_s": null, "quadrupole_splitting_mm_per_s": -3.18, "Vzz_1e21_V_per_m2": -30.0, "asymmetry": 0.0, "Vzz_axis": "at 35° to its shortest bond (to Pd)"}}}, "ground_state": {"method": "r²SCAN", "program": "dft", "energy_above_hull_meV_per_atom": 2, "magnetic_order": "none"}, "notes_on_the_results": {"notes": ["The parameters are for atoms at rest. Velocities are for the γ ray of 77.3 keV. The splitting has the sign of eQVzz, for the ground level's tabulated quadrupole moment Q of +547 mb (Stone, IAEA, INDC(NDS)-0833, 2021).", "At Au the isomer shift comes out as +3.49 mm/s.", "By Löwdin's projections in the DFT code, Au's d orbitals hold 9.67 electrons, and dxy + dx²−y² − (dxz + dyz)/2 − dz² is +0.03, with z along the axis of Vzz. These counts move charge from anions to cations, so they compare only between sites with like neighbours, and to about 0.03 electron. A positive imbalance makes Vzz more positive, but uneven p orbitals, which aren't counted, often outweigh it.", "The isomer shift is against a source in Pt, from the density at the nucleus by a straight line that is fitted to the measured shifts of 12 sites. It misses those by nearly a fifth of their range, so the shift isn't given as a value."]}, "run_times": {"this_property": ["r²SCAN single point with electric field gradients (6 atoms, 15×15×15 k-mesh): 2.0 min on 4 vCPUs (Intel Xeon).", "r²SCAN single point with electric field gradients on a coarser k-mesh as a check (6 atoms, 1,536 k-points): 51 s on 4 vCPUs (Intel Xeon).", "r²SCAN single point (6 atoms, 9×9×9 k-mesh): 23 s on 4 vCPUs (AMD EPYC).", "Together these used 13 vCPU-minutes."]}}